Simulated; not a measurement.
{"formula": "NaBiO3", "space_group": "R-3", "property": "relaxed structure and ground state", "method": {"name": "r²SCAN", "program": "dft", "spin_orbit_shift_from": {"band gap": "r²SCAN+SOC", "formation energy": "r²SCAN+SOC"}, "in_general": "The crystal is relaxed with density functional theory in a plane-wave PAW code, using r²SCAN, a meta-GGA functional, with spin. DFT starts from a learned potential's guess (PET-MAD or PET-OMat) where that lies near the starting structure, and from the starting structure too where the guess goes far. A few collinear magnetic orders are tried wherever a moment survives, and the relaxation keeps the starting symmetry unless such an order lowers it. All this is at 0 K, for perfectly ordered crystals, without zero-point energy, spin–orbit coupling, a Hubbard U or long-range dispersion forces."}, "structure": {"cell": {"a": 5.586, "c": 15.893}, "sites": [["Na", "6c", 0, 0, 0.1388], ["Bi", "6c", 0, 0, 0.3433], ["O", "18f", 0.0169, 0.3869, 0.9254]], "relaxed_in": "r²SCAN", "starting_structure": "a measured one from the Crystallography Open Database", "before_relaxation": {"space_group": "R-3", "cell": {"a": 5.567, "c": 15.989}, "sites": [["Na", "6c", 0, 0, 0.1446], ["Bi", "6c", 0, 0, 0.3428], ["O", "18f", 0.0174, 0.3888, 0.9256]]}}, "values": {"volume_Å3_per_atom": 14.32, "density_g_per_cm3": 6.49, "formation_energy_eV_per_atom": -1.276, "cohesive_energy_eV_per_atom": 3.65, "band_gap_eV": 1.72, "least_direct_gap_eV": 1.85, "formation_energy_with_spin_orbit_eV_per_atom": -1.186, "band_gap_with_spin_orbit_eV": 1.75, "magnetic_order": "none"}, "measured": ["Measured at an unlisted temperature: a = 5.567 Å and c = 15.989 Å (Kumada et al., Materials Research Bulletin 35, 2397, 2000; COD 1526788). The relaxed volume is 0.1% larger. In the measured cell, the relaxed fractional coordinates put every atom within 0.10 Å of its measured place."], "notes_on_the_results": {"notes": ["Relaxed NaBiO₃: space group R-3, 10 atoms in the primitive cell, 14.32 Å³ per atom, 6.49 g/cm³", "Neighbours: Na has 6 O (3 at 2.35 and 3 at 2.54 Å) [NaO₆ octahedron, angles 70 to 103°]. Bi has 6 O (3 at 2.09 and 3 at 2.15 Å) [BiO₆ octahedron, angles 80 to 98°]. O has 2 Bi at 2.09 and 2.15 Å and 2 Na at 2.35 and 2.54 Å. The shortest Bi–Bi distance is 3.24 Å, Na–Bi 3.25 Å and Na–Na 3.34 Å.", "Formation energy: −1.276 eV per atom, from bcc Na (space group Im-3m), rhombohedral Bi (space group R-3m) and O₂ molecules.", "Magnetism: no moments survive from a start with parallel spins.", "Band gap (r²SCAN): 1.72 eV, indirect, from a point near k = (0.55, −0.37, 0.37) to Γ. The least direct gap is 1.85 eV, at Γ. Here k is in the reciprocal axes of the conventional cell.", "Band gap in r²SCAN, with spin–orbit coupling: 1.75 eV, against 1.72 eV without it. With it the least direct gap is 1.88 eV.", "In r²SCAN the coupling raises the formation energy by 0.090 eV per atom, to −1.186."]}, "run_times": {"this_calculation": ["r²SCAN single point, 3 runs (10 atoms): from 4 s (50 k-points) to 9 s (320 k-points) on 4 vCPUs (Intel Xeon), summing to 20 s.", "r²SCAN relaxation (10 atoms, 4×4×4 k-mesh, 5 steps): 6 s on 4 vCPUs (Intel Xeon).", "r²SCAN single point with band energies, 2 runs (10 atoms, 4×4×4 k-mesh): 7 s (bands at 41 k-points) and 9 s (bands at 89 k-points) on 4 vCPUs (Intel Xeon).", "r²SCAN+SOC single point with band energies (10 atoms, 50 k-points, bands at 10 k-points): 7 s on 4 vCPUs (Intel Xeon).", "Together these used 3.3 vCPU-minutes."]}}